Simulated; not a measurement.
{"material": "Pm-3m ScPt₃(100) on Im-3m V(100)", "family": "joints between two conductors", "design": {"substrate": "V", "film": "ScPt3", "fit": 1}, "method": "One abrupt interface between two stoichiometric slabs in vacuum, at 0 K, with the film strained to the substrate. Indices are on the axes of each space group's standard setting. Each crystal was relaxed beforehand in r²SCAN+rVV10 in VASP. The learned potential PET-MAD ranked its faces and endings, and with D3 chose the arrangement, and but for magnetic metals and some other magnets set the film's thinning and inner displacements and each slab's far face, which DFT holds as they are. r²SCAN+rVV10 in our DFT code (PAW, 480 eV, dipole correction) relaxed up to 6 Å on each side of the interface, and the same atoms of each slab alone, for up to three pairs of endings. The values are those of the pair with the highest work of separation less the cost of its two cuts, which is the potential's less what the bare slabs gain in DFT.", "check_against_measurements": {"summary": "The works were compared with published values for 30 pairs. The 6 pairs of solid elements, whose values rest on estimated surface energies, were 0.27 J/m² off (root mean square), but the 24 of a metal on a carbide, nitride or boride, mostly measured as liquid drops and then raised by 28% (the median by which the solid metals' calculated surface energies exceed their liquids' measured surface tensions), were 1.3 J/m² too high on average, and their differences hardly beat predicting none (1.15 against 1.26 J/m²). The work functions of 41 faces, nearly all of elements, were 0.31 eV off, and 0.11 eV too low on average. Works between other compounds, and the distance, are unchecked. About a fifth of the library was added after this comparison: most of its magnets, ordered alloys and semimetals, every crystal of over 24 atoms, and those with Pr, Nd or a noble gas.", "properties": {"work of separation": {"bar": "missed, with an error in a change of 1.18 J/m², against a bar of 0.45 and 1.44 for predicting no change", "least_change_taken_as_resolved": "1.45 J/m²"}, "contact potential": {"bar": "missed, with an error in a change of 0.41 eV, against a bar of 0.30 and 0.82 for predicting no change", "least_change_taken_as_resolved": "0.45 eV"}}}, "warnings": ["V is taken to have no magnetic order, and so has no spin here, whether or not r²SCAN would give it a moment.", "Nothing tests how far the two crystals would react in time, or whether this interface could be grown. Other faces, endings or oxygen contents can give very different values."], "caution": "Some of these results are doubtful; see the notes after them.", "substrate": {"formula": "V", "space_group": "Im-3m", "lattice_lengths_A": [2.979, 2.979, 2.979], "face": "(100)", "cells_in_the_ending": 1, "outer_planes_before_relaxing": "V, V at 1.5 Å, V at 3.0 Å", "bare_work_function_eV": 3.86}, "film": {"formula": "ScPt3", "space_group": "Pm-3m", "lattice_lengths_A": [3.973, 3.973, 3.973], "face": "(100)", "cells_in_the_ending": 1, "outer_planes_before_relaxing": "Pt₂, ScPt at 2.0 Å", "on_the_relaxed_bare_face": "each element's outermost atom lies at a depth of 0.0 Å for Pt and 1.8 Å for Sc", "note": "The lattice lengths are the unstrained crystal's, and the bare levels the strained film's.", "bare_work_function_eV": 5.28}, "fit": "5 cells of ScPt₃(100) on 9 of V(100), with [02-1] along [001], in 79.9 Å² and 132 atoms; the film is strained by +0.6% and +0.6% in the plane and −0.4% along its normal", "values": {"work_of_separation_J_per_m2": 5.4, "shortest_distance_across_A": 2.45, "contact_potential_eV": 1.42}, "standard_errors": {}, "definitions": {"work_of_separation_J_per_m2": "The energy to part the interface into two relaxed slabs, with the film still strained.", "shortest_distance_across_A": "The shortest distance between an atom of the substrate and one of the film.", "contact_potential_eV": "The film's work function less the substrate's, on the bare faces that join."}, "search": ["the learned potential PET-MAD, with D3's dispersion, relaxed 32 placings of 2 pairs of endings, and has a work of separation of 5.91 J/m² for this one", "ScPt₃ ends, before relaxing and in one cell of its face, in Pt₂, ScPt at 2.0 Å"], "other_endings": [], "bonding": "shortest distance across 2.45 Å (Pt–V, the film's atom first); contacts within 1.17 times their covalent radii and 0.7 Å of both atoms' shortest: Pt–V 57.6 per nm² at 2.45–3.13 Å", "structure": {"cell_A": [[8.937, 0.0, 0.0], [0.0, 8.937, 0.0], [0.0, 0.0, 35.84]], "symbols": "V V V V V V V V V V V V V V V V V V V V V V V V V V V V V V V V V V V V V V V V V V V V V V V V V V V V V V V V V V V V V V V V V V V V V V V V Sc Pt Pt Pt Sc Pt Pt Pt Sc Pt Pt Pt Sc Pt Pt Pt Sc Pt Pt Pt Sc Pt Pt Pt Sc Pt Pt Pt Sc Pt Pt Pt Sc Pt Pt Pt Sc Pt Pt Pt Sc Pt Pt Pt Sc Pt Pt Pt Sc Pt Pt Pt Sc Pt Pt Pt Sc Pt Pt Pt", "substrate_atoms": 72, "positions_from_the_learned_potential_A": [[1.49, 1.48, 6.89], [8.94, 2.97, 8.22], [1.49, 1.49, 9.72], [8.94, 8.94, 11.25], [1.48, 1.5, 12.72], [0.0, 0.02, 14.24], [1.49, 1.52, 15.7], [8.93, 0.06, 17.22], [1.49, 4.46, 6.89], [8.94, 5.95, 8.22], [1.49, 4.47, 9.72], [8.94, 2.98, 11.25], [1.48, 4.47, 12.71], [8.94, 2.98, 14.25], [1.48, 4.49, 15.69], [8.93, 3.0, 17.24], [1.49, 7.44, 6.89], [8.94, 8.93, 8.22], [1.49, 7.44, 9.72], [8.94, 5.96, 11.25], [1.48, 7.45, 12.71], [8.93, 5.96, 14.23], [1.46, 7.47, 15.68], [0.0, 5.93, 17.22], [4.47, 1.48, 6.89], [2.98, 2.97, 8.22], [4.47, 1.49, 9.72], [2.98, 8.94, 11.25], [4.47, 1.5, 12.7], [2.97, 0.02, 14.19], [4.47, 1.5, 15.65], [3.02, 8.88, 17.07], [4.47, 4.46, 6.89], [2.98, 5.95, 8.22], [4.47, 4.47, 9.72], [2.98, 2.98, 11.25], [4.47, 4.47, 12.7], [2.97, 2.99, 14.22], [4.46, 4.48, 15.64], [3.03, 3.02, 17.16], [4.47, 7.44, 6.89], [2.98, 8.93, 8.22], [4.47, 7.44, 9.72], [2.98, 5.96, 11.25], [4.47, 7.45, 12.68], [2.97, 5.97, 14.18], [4.46, 7.46, 15.62], [2.99, 6.07, 17.08], [7.44, 1.48, 6.89], [5.96, 2.97, 8.22], [7.45, 1.49, 9.72], [5.96, 8.94, 11.25], [7.46, 1.49, 12.71], [5.96, 0.0, 14.18], [7.45, 1.49, 15.69], [5.93, 8.86, 17.08], [7.44, 4.46, 6.89], [5.96, 5.95, 8.22], [7.45, 4.47, 9.72], [5.96, 2.98, 11.25], [7.45, 4.46, 12.71], [5.96, 2.98, 14.22], [7.44, 4.47, 15.69], [5.9, 2.96, 17.16], [7.44, 7.44, 6.89], [5.96, 8.93, 8.22], [7.45, 7.44, 9.72], [5.96, 5.96, 11.25], [7.46, 7.45, 12.7], [5.96, 5.96, 14.18], [7.47, 7.45, 15.68], [5.91, 6.05, 17.06], [8.01, 4.79, 28.95], [7.11, 2.11, 28.89], [8.9, 3.01, 26.95], [6.22, 3.9, 26.95], [8.01, 4.79, 24.97], [7.11, 2.11, 24.97], [8.9, 3.0, 23.0], [6.21, 3.92, 22.99], [8.02, 5.0, 21.16], [6.98, 2.08, 21.15], [8.92, 3.0, 19.76], [7.15, 4.59, 18.58], [0.86, 1.22, 28.95], [8.9, 7.47, 28.89], [1.75, 8.37, 26.95], [8.01, 0.32, 26.95], [0.86, 1.22, 24.97], [8.9, 7.47, 24.97], [1.79, 8.32, 23.0], [7.97, 0.3, 23.04], [0.83, 1.0, 21.15], [8.9, 7.47, 21.02], [1.44, 7.5, 18.67], [7.26, 1.37, 18.59], [4.43, 3.0, 28.95], [3.54, 0.33, 28.89], [5.33, 1.22, 26.95], [2.65, 2.11, 26.95], [4.43, 3.0, 24.97], [3.54, 0.32, 24.97], [5.26, 1.2, 23.0], [2.65, 2.08, 23.0], [4.42, 3.01, 20.97], [3.48, 0.31, 20.91], [4.49, 1.37, 18.61], [1.78, 1.41, 18.6], [6.22, 8.37, 28.95], [5.33, 5.69, 28.89], [7.12, 6.58, 26.95], [4.43, 7.47, 26.95], [6.22, 8.37, 24.97], [5.33, 5.69, 24.97], [7.07, 6.63, 23.0], [4.43, 7.47, 22.92], [6.18, 8.45, 20.95], [5.39, 5.7, 20.91], [7.47, 7.43, 18.66], [4.46, 7.46, 18.76], [2.65, 6.58, 28.95], [1.75, 3.9, 28.89], [3.54, 4.79, 26.95], [0.86, 5.69, 26.95], [2.64, 6.58, 24.97], [1.75, 3.9, 24.97], [3.61, 4.82, 23.01], [0.89, 5.71, 23.05], [2.7, 6.5, 20.95], [1.88, 3.95, 21.17], [4.44, 4.62, 18.6], [1.68, 4.61, 18.6]], "relaxed_positions_A": [[1.49, 1.48, 6.89], [8.94, 2.97, 8.22], [1.49, 1.49, 9.72], [8.94, 8.94, 11.25], [1.48, 1.5, 12.71], [-0.0, 0.02, 14.25], [1.49, 1.5, 15.69], [8.93, 0.04, 17.22], [1.49, 4.46, 6.89], [8.94, 5.95, 8.22], [1.49, 4.47, 9.72], [8.94, 2.98, 11.25], [1.48, 4.47, 12.71], [8.93, 2.98, 14.26], [1.49, 4.49, 15.7], [8.93, 2.99, 17.26], [1.49, 7.44, 6.89], [8.94, 8.93, 8.22], [1.49, 7.44, 9.72], [8.94, 5.96, 11.25], [1.48, 7.45, 12.69], [8.93, 5.95, 14.25], [1.47, 7.46, 15.68], [-0.0, 5.94, 17.21], [4.47, 1.48, 6.89], [2.98, 2.97, 8.22], [4.47, 1.49, 9.72], [2.98, 8.94, 11.25], [4.47, 1.5, 12.68], [2.96, 0.02, 14.2], [4.47, 1.5, 15.67], [3.02, 8.88, 17.1], [4.47, 4.46, 6.89], [2.98, 5.95, 8.22], [4.47, 4.47, 9.72], [2.98, 2.98, 11.25], [4.46, 4.46, 12.68], [2.96, 2.99, 14.24], [4.46, 4.48, 15.66], [3.01, 3.01, 17.17], [4.47, 7.44, 6.89], [2.98, 8.93, 8.22], [4.47, 7.44, 9.72], [2.98, 5.96, 11.25], [4.47, 7.45, 12.66], [2.96, 5.96, 14.2], [4.46, 7.46, 15.64], [3.0, 6.04, 17.1], [7.44, 1.48, 6.89], [5.96, 2.97, 8.22], [7.45, 1.49, 9.72], [5.96, 8.94, 11.25], [7.45, 1.5, 12.71], [5.97, 0.01, 14.2], [7.44, 1.49, 15.7], [5.92, 8.88, 17.1], [7.44, 4.46, 6.89], [5.96, 5.95, 8.22], [7.45, 4.47, 9.72], [5.96, 2.98, 11.25], [7.45, 4.46, 12.71], [5.97, 2.98, 14.24], [7.44, 4.47, 15.69], [5.92, 2.97, 17.17], [7.44, 7.44, 6.89], [5.96, 8.93, 8.22], [7.45, 7.44, 9.72], [5.96, 5.96, 11.25], [7.46, 7.45, 12.69], [5.97, 5.95, 14.2], [7.46, 7.45, 15.68], [5.9, 6.04, 17.09], [8.02, 4.78, 29.0], [7.12, 2.11, 28.94], [8.91, 3.0, 27.0], [6.23, 3.89, 27.0], [8.01, 4.78, 25.02], [7.12, 2.1, 25.02], [8.91, 3.0, 23.05], [6.22, 3.91, 23.04], [8.03, 4.97, 21.22], [6.99, 2.07, 21.19], [8.92, 3.0, 19.77], [7.19, 4.6, 18.6], [0.87, 1.21, 29.0], [8.91, 7.47, 28.94], [1.76, 8.36, 27.0], [8.02, 0.32, 27.0], [0.87, 1.21, 25.02], [8.91, 7.47, 25.02], [1.8, 8.31, 23.04], [7.98, 0.29, 23.09], [0.84, 1.02, 21.21], [8.91, 7.46, 21.0], [1.46, 7.48, 18.67], [7.26, 1.36, 18.64], [4.44, 3.0, 29.0], [3.55, 0.32, 28.94], [5.34, 1.21, 27.0], [2.65, 2.11, 27.0], [4.44, 3.0, 25.02], [3.55, 0.32, 25.02], [5.27, 1.19, 23.04], [2.66, 2.08, 23.04], [4.44, 3.0, 21.04], [3.48, 0.32, 20.93], [4.49, 1.4, 18.64], [1.74, 1.39, 18.62], [6.23, 8.36, 29.0], [5.33, 5.68, 28.94], [7.12, 6.57, 27.0], [4.44, 7.47, 27.0], [6.23, 8.36, 25.02], [5.34, 5.68, 25.02], [7.08, 6.63, 23.03], [4.44, 7.47, 22.97], [6.17, 8.42, 20.99], [5.4, 5.68, 20.93], [7.46, 7.44, 18.67], [4.46, 7.46, 18.76], [2.65, 6.57, 29.0], [1.76, 3.89, 28.94], [3.55, 4.79, 27.0], [0.87, 5.68, 27.0], [2.65, 6.57, 25.02], [1.76, 3.89, 25.02], [3.61, 4.81, 23.05], [0.9, 5.71, 23.09], [2.71, 6.51, 21.0], [1.89, 3.93, 21.2], [4.44, 4.58, 18.63], [1.67, 4.62, 18.64]], "largest_force_eV_per_A": 0.032}, "notes_on_the_results": {"warnings": ["The joined cell has rearranged, moving an atom of Pt in ScPt₃ by 1.4 Å, and another search could end elsewhere."]}, "run_times": ["structure search with the learned potential PET-MAD and D3 (132 atoms): 192 s on 16 vCPUs (Intel Xeon).", "r²SCAN+rVV10 relaxation of a slab in our DFT code, 3 runs (60 to 132 atoms): 31 to 522 s each on 16 vCPUs (AMD EPYC, Intel Xeon).", "r²SCAN+rVV10 single point of a slab in our DFT code, 3 runs (60 to 132 atoms): 45 to 865 s each on 16 vCPUs (Intel Xeon)."]}